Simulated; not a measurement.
{"formula": "Sr7SiN6", "space_group": "Pbcn", "property": "orbital make-up of the electronic states", "method": {"name": "r²SCAN, with Löwdin's projections of the states", "program": "our DFT code", "known_error": "In our tests on 61 crystals, our DFT code and VASP agreed within 0.05 eV on a centre and 1 point on a share nine times in ten, but another choice of orbitals often changes a share by 10 to 60% of itself, and typically moves a centre by 0.1 eV, or by 0.3 for an early metal's d and 0.7 for a metal's p."}, "notes": ["Our DFT code projects the states on free atoms' orbitals, made orthogonal by Löwdin's method, and our own script averages over energy, so counts and shares are approximate.", "A shell's centre is the mean energy of the middle 80% of its filled states, over all its element's atoms, and its marks are the means around their 10% and 90% points. Its count includes its share of the bonds, so a formally empty shell has one too.", "What a shell has below the lowest energy that is counted, as in the 2s bands of N, O and F, is left out, so its count can be short.", "Energies are from the valence-band top, and states are counted down to −12 eV. A shell may have gaps between its marks, so its centre is a mean and needn't be a level. Weight in a distant band can pull a mark far out, and the centre too.", "The shares of the highest filled and the lowest empty state are means over any states that are degenerate with them. Those within 0.3 eV can differ, since a flatter band nearby can outweigh that state.", "The empty d shell of Sr is projected on for the shares, and not for the counts.", "The d shell of Sr is wide enough to take in part of the neighbours' states, so its weight in the filled states can be too high.", "The remaining notes are on the crystal's structure and ground state.", "The gap in r²SCAN is typically 20 to 30% too narrow, by our tests."], "caution": "Some of these results are doubtful; see the notes after them.", "structure": {"cell": {"a": 11.482, "b": 6.543, "c": 13.651}, "sites": [["Sr", "4c", 0, 0.0604, 0.25], ["Sr", "8d", 0.0391, 0.2402, 0.5208], ["Sr", "8d", 0.2055, 0.3871, 0.1271], ["Sr", "8d", 0.2235, 0.3554, 0.875], ["Si", "4c", 0, 0.5723, 0.25], ["N", "8d", 0.0424, 0.4139, 0.351], ["N", "8d", 0.1196, 0.2676, 0.7114], ["N", "8d", 0.1661, 0.0936, 0.0002]], "relaxed_in": "r²SCAN", "starting_structure": "a calculated one from the Materials Project"}, "values": {"filled_shells": {"Si 3p": {"electrons_per_atom": 1.1, "centre_eV": -2.99, "lower_mark_eV": -3.2, "upper_mark_eV": -2.5}, "N 2p": {"electrons_per_atom": 4.7, "centre_eV": -1.07, "lower_mark_eV": -3.2, "upper_mark_eV": -0.2}}, "shares_within_0.3_eV_of_the_valence_band_top_percent": {"N 2p": 81, "Sr 4d": 14, "the rest": 5}, "shares_within_0.3_eV_of_the_conduction_band_bottom_percent": {"Sr 4d": 28, "N 2p": 9, "the rest": 62}, "shares_of_the_highest_filled_state_percent": {"N 2p": 84, "Sr 4d": 11, "the rest": 5}, "shares_of_the_lowest_empty_state_percent": {"Sr 4d": 24, "N 2p": 5, "the rest": 71}}, "ground_state": {"method": "r²SCAN", "program": "our DFT code", "energy_above_hull_meV_per_atom": 0, "magnetic_order": "none"}, "notes_on_the_results": {"notes": ["The rest of the states lies in shells that aren't named, such as most elements' outer s, or in no orbital, as between the atoms. At the conduction-band bottom it is so large that the named shells are a poor description. Most metals' empty p shells aren't projected on, so their neighbours' counts and shares take in part of that weight."]}, "run_times": {"this_property": ["Our DFT code, r²SCAN single point with density of states, 2 runs (56 atoms, 36 k-points, 180-point k-mesh for the density of states): 2.0 to 3.9 min each on 16 vCPUs.", "Of these, the runs added for the analysis of the shells (methods run: r²SCAN) used 62 vCPU-minutes.", "Of these, the runs added for the analysis of the band edges (methods run: r²SCAN) used 32 vCPU-minutes.", "A calculation may also rest on runs that weren't added for it."]}}